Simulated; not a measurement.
{"fragment": "O2", "formula": "O2", "covered_by": "(Cp)*, 3 in the cell, or 1.9 a nm²", "abbreviations": {"Cp": "cyclopentadienyl, C5H5"}, "face": "Rh(111)", "about": "Part of a network of reactions for the thermal atomic layer deposition of Rh on itself. The slab was cut from the crystal at rev-vdW-DF2's lattice (a = 3.811 Å), and is 6.6 Å thick, with its lowest 50% of atoms held. In rev-vdW-DF2's tests of this slab with Cl, CO and an adatom, a finer k-mesh than the energies' moved an energy of adsorption by up to 0.01 eV (0.6%), a wider cell (where the site was the same) by 0.04 eV (2.1%), and more held layers by 0.06 eV (3.0%), where the percentages are of those energies' mean size. The clean slab has no moment in rev-vdW-DF2, but r²SCAN+rVV10 has a magnetic state that is 3 meV an atom lower, which isn't used.", "method": "Plane-wave PAW DFT in our DFT code. rev-vdW-DF2 made the structures and vibrations, from starts that learned potentials proposed, and r²SCAN+rVV10, optB88-vdW and RPBE are single points on those structures. optB88-vdW is close kin to rev-vdW-DF2, so their agreement shows little. RPBE has no dispersion, so it binds large fragments too weakly, to the slab and to each other. A star marks what is adsorbed. Energies are electronic, with no zero-point energy unless they say so. PET-MAD ran with D3 dispersion. The slab is Rh100, with its lowest 50 atoms held, in a cell of 1.57 nm² by 22.5 Å, with a dipole correction. Its k-mesh is 2×2 shifted for structures and 3×3 for energies, which are extrapolated from a Gaussian smearing of 0.2 eV. Each energy had a search for lower electronic states. rev-vdW-DF2's also tested for a magnet, and the other methods have spin only where it found one. In a bond or a structure the slab's atoms are marked (s) and the layer's (l), and z is from the slab's highest atom under the layer alone. Atoms count as bonded within 1.22 times the sum of their covalent radii plus 0.1 Å, and hollows of different stacking aren't told apart. Wavenumbers are with the slab held still, so by the reduced mass the stretch of a bond to one of its atoms is too low, by up to about half where that atom is much the lighter. The layer is held still too, so the stretch of a heavy atom's bond to one of its light atoms can be several times too low. The layer's copies are spectators, and whatever the equation names is added to them. Every structure has that same count, which stay whole on the slab but are arranged anew, and its energy is taken against the layer alone, as its own search arranged it, which needn't be the lowest way. What is added can squeeze the spectators into the rest of a small cell, which can cost more than on a wide face at this coverage. Only a metal atom that is added, bare or in a complex, may bond to spectators, and not if one of its ligands is their like. Any other bond to one counts as another species, and so as another step. Whether such a layer would form, or last at a process's temperature, isn't tested here.", "the_layer_alone_in_rev-vdW-DF2": {"copies_by_their_bonds": {"C to 1 Rh (×5)": 3}}, "known_errors": ["Against 9 binding energies of H, O and small molecules on Ru, Rh and Ir, derived from measurements, the mean absolute error was 0.33 eV (29% of the mean size) in rev-vdW-DF2, 0.49 (43%) in r²SCAN+rVV10, 0.33 (29%) in optB88-vdW and 0.29 (25%) in RPBE. In rev-vdW-DF2, all of them were too strong. RPBE's error is mostly that of NH₃ and two alkanes, which it binds too weakly or not at all. In rev-vdW-DF2, 7 differences between them of over 0.2 eV (0.61 on average) were 25% off, and 100% had the right sign. So rev-vdW-DF2 missed our pass mark (0.2 eV and 25%, with differences under 50% off and 85% right in sign). Trends between faces are barely tested. No measured case had a halogen, a precursor or a large ligand, or was on Mo or a compound.", "That check is of clean faces. Among spectators only two values were checked, water's binding among O on Ru and CO's barrier to burning among O on Rh (with 0.44 of a layer, against the measured 0.5), and the mean absolute error was 0.18 eV (20% of the mean size) in rev-vdW-DF2, 0.33 (37%) in r²SCAN+rVV10, 0.18 (21%) in optB88-vdW and 0.27 (30%) in RPBE. These are too few for a pass.", "A lower arrangement may exist. A fragment that is no step's reactant has seldom had such a start.", "Of 161 random states and tops on covered faces, a search twice as long from another seed found one lower by over 0.1 eV for 29 (18%), by 1.12 eV at most, and only a higher one for 25. It found one for 1 of the 2 that had none.", "In 14 random cases with no spin in the narrower cells, VASP's r²SCAN+rVV10 gave the saddles' heights over their two ends within 0.008 eV of this program's on average (1.0% of their mean size), and 0.04 eV at worst."], "search": "The learned potential PET-MAD relaxed 56 starts, and then 32 changes to the lowest. The starts brought the free molecule down onto the layer or into a hole in it, or took its poses from the clean face, so a lower form may lie behind a barrier. Another learned potential relaxed the lowest again. DFT relaxed 4 of the proposed structures.", "reaction": "O2(g) → O2*", "its_energy_eV": {"covered": {"rev-vdW-DF2": -1.93, "r²SCAN+rVV10": -1.95, "optB88-vdW": -1.99, "RPBE": -1.02, "range": "0.97 eV, 56% of their mean size (0.06 eV without RPBE)", "signs": "agree"}}, "in_rev-vdW-DF2": {"bonded": "O to 1 Rh; O to 2 Rh", "bonds_to_the_slab_Å": {"O1–Rh(s)": [1.99], "O2–Rh(s)": [2.11, 2.13]}, "own_bonds_Å": {"O1–O2": 1.45}, "bader_charge_e": -0.85, "bader_charges_e": {"O1": -0.42, "O2": -0.43}, "work_function_eV": {"the_layer_alone": 4.02, "with_it": 4.18}, "wavenumbers_cm-1": "171 216 278 366 461 648", "to_the_nearest_spectators_Å": ["O1–H(l) 2.28", "O1–H(l) 2.47", "O2–H(l) 2.67"], "structure_Å": "O1 0.00 0.00 1.75; O2 0.05 -1.43 1.51; Rh(s) 0.07 0.70 -0.11; Rh(s) -1.25 -1.64 -0.16; Rh(s) 1.38 -1.67 -0.10; H(l) -1.33 1.73 2.42; H(l) 2.34 0.42 2.41; H(l) -1.54 -3.36 2.43"}, "notes": ["So that value says nothing of the layer's effect, and isn't given."], "run_times": ["a search for a fragment's layers with the learned potential PET-MAD (160 atoms): 1,438 s on 16 vCPUs (AMD EPYC).", "anneals by molecular dynamics, and relaxations with a learned potential, and not DFT (130 atoms): 100 s on one shared H100.", "relaxations with a learned potential, and not DFT, 2 runs (130 to 132 atoms): 1 to 2 s each on one shared H100.", "rev-vdW-DF2 relaxation of a slab in our DFT code, 9 runs (130 to 132 atoms): 118 to 474 s each on 16 vCPUs (AMD EPYC, Intel Xeon).", "rev-vdW-DF2 single point on a slab in our DFT code, with a search for lower electronic states, 4 runs (130 to 132 atoms): 82 to 951 s each on 16 vCPUs (AMD EPYC).", "a search for a fragment's poses with the learned potential PET-MAD (102 atoms): 197 s on 16 vCPUs (AMD EPYC).", "a search for a fragment's poses among spectators with the learned potential PET-MAD (132 atoms): 584 s on 16 vCPUs (Intel Xeon).", "r²SCAN+rVV10 single point on a slab in our DFT code, with a search for lower electronic states, 2 runs (130 to 132 atoms): 442 to 842 s each on 16 vCPUs (AMD EPYC, Intel Xeon).", "optB88-vdW single point on a slab in our DFT code, with a search for lower electronic states, 2 runs (130 to 132 atoms): 102 to 140 s each on 16 vCPUs (AMD EPYC).", "RPBE single point on a slab in our DFT code, with a search for lower electronic states, 2 runs (130 to 132 atoms): 96 to 123 s each on 16 vCPUs (AMD EPYC).", "rev-vdW-DF2 force constants of an adsorbate by finite differences in our DFT code (132 atoms): 578 s on 16 vCPUs (Intel Xeon)."]}